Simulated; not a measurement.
{"formula": "Ca2AlWO6", "space_group": "P2_1/c", "property": "lattice thermal conductivity", "of": {"temperature_K": 600}, "method": {"name": "the phonons' Boltzmann equation with three-phonon, four-phonon and isotope scattering but none by spins, and wave-like tunnelling between branches, on forces from r²SCAN+U", "program": "The DFT code, phono3py 4.13 and FourPhonon 1.3, with our own scripts for the force constants", "known_error": "Our test against measurement left out runs that failed such a check."}, "notes": ["The crystal is taken as perfectly ordered, and any mixing of its elements on one kind of site, as in a solid solution, would usually lower the conductivity, and greatly if their masses differ widely.", "The forces are those of the ferromagnetic state that was calculated, at 0 K. Heat that the spins carry is left out, and so is their scattering of phonons. That scattering would lower the lattice's part, above all where the spins are disordered. In our test at 300 K, MnF₂, MnO and MnTe, and NiO and Fe₂O₃ with a U, came out at 0.7 to 1.4 times their measured conductivities, but Cr₂O₃ at 3.4 times.", "An element's sites are numbered in the order in which the structure lists them.", "Wavevectors q are in the reciprocal axes of the conventional cell.", "The values leave out spin–orbit coupling.", "The remaining notes are on the crystal's structure and ground state.", "The gap in r²SCAN+U may be too narrow, but a U on Mo or W can also open a gap in a crystal that is really a metal.", "The magnetic orders were compared without spin–orbit coupling, which is strong on W, and can change which is lowest.", "r²SCAN+U can choose the wrong magnetic order, or give one to a crystal that really has none.", "A U can give moments to a compound with one d electron that really has none, as it does the metal SrVO₃, and VO₂, whose ions really pair."], "caution": "Some of these results are doubtful; see the notes after them.", "structure": {"cell": {"a": 5.32, "b": 5.406, "c": 9.332, "beta": 125.11}, "sites": [["Ca", "4e", 0.2464, 0.0393, 0.7516], ["Al", "2a", 0, 0, 0], ["W", "2d", 0.5, 0, 0.5], ["O", "4e", 0.1784, 0.2089, 0.4655], ["O", "4e", 0.2433, 0.7024, 0.4607], ["O", "4e", 0.3151, 0.0175, 0.243]], "relaxed_in": "r²SCAN+U (U = 3 eV on W)", "starting_structure": "a calculated one from the Alexandria database"}, "values": {"conductivity_W_per_m_K": null}, "ground_state": {"method": "r²SCAN+U", "program": "dft", "energy_above_hull_meV_per_atom": 26, "magnetic_order": "ferromagnetic"}, "notes_on_the_results": {"notes": ["The conductivity isn't settled, since the fitted force constants miss the cubic forces by 36.7%, where the limit is 25%. That is a failure of the fit, which in a magnet or a metal can come of the electrons changing their state as the atoms move.", "The solution itself came to 3.01 W/(m K), as a mean over directions. That and the figures below may be far off, and count as no values. The force constants were fitted to the forces in 70 randomly displaced supercells, with Born charges found by perturbation theory with PBEsol+U, on the crystal as relaxed in that, with a U of 6.2 eV on W.", "By direction, the solution came to 2.96 W/(m K) along a, 2.90 along b and 3.17 along c.", "The heat capacity is 3.49 MJ/(m³ K). In displacements as large as classical thermal motion's, the cubic forces are 21% of the harmonic ones. The strongest bonds set that figure, which says little of a loosely held atom. Over all the modes, most of which carry little heat, the phonons' widths are on average 4.8% of their frequencies. Four-phonon collisions make 11% of the scattering of those that carry the heat.", "Half of the heat is carried by phonons below 84 cm⁻¹, and nine tenths below 306, in a spectrum that reaches 845. Half is carried by free paths of over 9.4 nm, in modes that hold 0.72% of the heat capacity. Half is carried by phonons that are faster than 3.4 km/s, and half by those that live longer than 2.6 ps. These medians follow whichever modes still carry the heat, so more scattering can raise them.", "By frequency, in steps of 50 cm⁻¹ from zero, the shares of the heat are 20, 42, 13, 6, 6, 3, 2, 2, 1 and 1%, with 4% above 500. By branch, counted from the lowest at each wavevector, the first 6 carry 19, 22, 25, 2, 4 and 2%, and the other 54 together 25%.", "These are the 8 modes with the largest shares of the heat on this mesh of 315 wavevectors, each with its number of equivalent wavevectors, its frequency, speed and lifetime, and their joint share: branch 3 at q = (1/9, 0, −1/45), ×2, 58 cm⁻¹, 7.1 km/s, 7.9 ps, 3.7%; branch 3 at q = (1/9, 0, −2/9), ×2, 61 cm⁻¹, 7.0 km/s, 7.4 ps, 3.5%; branch 3 at q = (0, 1/7, 1/5), ×4, 87 cm⁻¹, 6.5 km/s, 3.9 ps, 3.0%; branch 3 at q = (1/9, 1/7, −1/45), ×4, 84 cm⁻¹, 6.6 km/s, 3.4 ps, 2.6%; branch 3 at q = (0, 0, 1/5), ×2, 63 cm⁻¹, 7.0 km/s, 5.4 ps, 2.6%; branch 2 at q = (0, 0, 1/5), ×2, 38 cm⁻¹, 4.2 km/s, 14 ps, 2.4%; branch 3 at q = (1/9, 1/7, −2/9), ×4, 84 cm⁻¹, 6.4 km/s, 3.3 ps, 2.4%; branch 3 at q = (0, 1/7, 0), ×2, 58 cm⁻¹, 6.2 km/s, 5.3 ps, 2.4%. The modes nearest Γ also stand for the longer waves that the mesh misses, so their shares, and those of the lowest frequencies, depend on the mesh.", "It would be 9% higher without four-phonon scattering, the same with one isotope of each element, and the same by relaxation times, which treat every collision as resisting the flow. Tunnelling between modes gives 29% of it, or 0.87 W/(m K), which is left out of the shares of the heat above. Our own correction for the longest sound waves, which phono3py's mesh samples poorly, gives 11% of the conductivity. In grains of 100 nm, whose walls scatter every phonon, it is 2.68 W/(m K), or 89% as much. That includes 0.87 W/(m K) of tunnelling, which was calculated again with the walls' scattering added to the modes' widths. Of the heat in those grains, tunnelling aside, half is carried below 87 cm⁻¹ and nine tenths below 356, and the lowest three branches carry 61%. With tunnelling, the conductivity within such a grain is 2.64 W/(m K) along a, 2.64 along b and 2.78 along c. Tunnelling isn't calculated again for the mean values without four-phonon scattering and with one isotope of each element, but is held at 0.87 W/(m K).", "By the fitted force constants, the lowest optical mode at Γ is 118 cm⁻¹, moving the atoms mostly along b, with 69% of its kinetic energy on W, 20% on Ca and 11% on O; and the lowest mode of the waves that double the cell, at q = (0, 0, 1/2), is 77 cm⁻¹, with 50% of its kinetic energy on W, 24% on O (11% on O1) and 20% on Ca. A mode can be low because its atoms are heavy, so these shares needn't show which atom is held most loosely.", "At 600 K its phonons are strongly damped. Heat then also shifts their frequencies, which is left out, and can change the value by a third or more.", "A separate calculation of its harmonic spectrum, by frozen waves, found no imaginary mode at its own wavevectors.", "The remaining notes are on the crystal's structure and ground state.", "The lowest calculated mixture of competing phases rests on the fitted energy of W, with which that metal's compounds are usually off by 0.1 eV for each of its atoms, and seldom by over 0.3. Alloys and other metal-rich compounds of W are left out in r²SCAN+U, and one of them might lower the mixture."]}, "run_times": {"this_property": ["Drawing of randomly displaced supercells: 2 s on 4 vCPUs (AMD EPYC).", "r²SCAN+U single point, 74 runs (spin-polarised): from 22 s (60 atoms, 12 k-points) to 4.4 min (80 atoms, 12 k-points) on 16 vCPUs, summing to 89 min.", "PBEsol+U single point, 4 runs (20 atoms, spin-polarised): from 8 s (24 k-points, light settings) to 14 s (36 k-points) on 4 vCPUs (AMD EPYC), summing to 43 s.", "PBEsol+U single point (20 atoms, 200 k-points, spin-polarised): 12 s on 16 vCPUs (AMD EPYC).", "PBEsol+U search for the lowest filling of the orbitals, 2 runs (20 atoms, 12 k-points, spin-polarised, light settings): 9 s to 1.8 min each on 4 vCPUs (AMD EPYC).", "PBEsol+U relaxation (20 atoms, 36 k-points, spin-polarised, 8 steps): 15 s on 16 vCPUs (AMD EPYC).", "PBEsol+U single point with band energies, 3 runs (20 atoms, 200 k-points, spin-polarised): from 17 s (bands at 10 k-points) to 26 s (bands at 97 k-points) on 16 vCPUs (AMD EPYC), summing to 61 s.", "PBEsol+U DFPT permittivity and Born charges with their ground state (20 atoms, 72 k-points, further k-points of its own for the field's response, spin-polarised): 85 s on 16 vCPUs (AMD EPYC).", "phono3py and FourPhonon, phonon Boltzmann transport with three-phonon scattering and randomly sampled four-phonon processes, after a fit of force constants to given forces (20 atoms, 315 three-phonon q-points): 4.5 min on 16 vCPUs (Intel Xeon).", "Together these used 26 vCPU-hours."]}}